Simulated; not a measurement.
{"series": "Pt(Cp)* → Pt(cyclo[CCHCHCHCH])* + H* (Cp is cyclopentadienyl, C5H5), on the clean faces of conductors", "what_changes": "the face", "about": "These values are gathered from the members' own records, and the series may have further members that aren't given here. A pair of members is compared in the methods that have both. The methods disagree on it if two put it in opposite orders, each by more than any stated margin, and it's otherwise too close to tell if one is within that margin. Signs are counted likewise. A percentage is null where the mean size is within the margin. Agreement between methods doesn't show that they're right.", "quantities": [{"quantity": "the reaction's energy, in eV", "methods_and_checks": ["Plane-wave PAW DFT. rev-vdW-DF2 made the structures and vibrations, from starts that learned potentials proposed, and r²SCAN+rVV10, optB88-vdW and RPBE are single points on those structures. optB88-vdW is close kin to rev-vdW-DF2, so their agreement shows little, and RPBE has no dispersion, so it binds large fragments too weakly. A star marks what is adsorbed. Each fragment is alone in its cell on a clean face, where a film that grows is crowded and rough. Energies are electronic, with no zero-point energy unless they say so. Against 9 binding energies of H, O and small molecules on Ru, Rh and Ir, derived from measurements, the mean absolute error was 0.33 eV (29% of the mean size) in rev-vdW-DF2, 0.49 (43%) in r²SCAN+rVV10, 0.33 (29%) in optB88-vdW and 0.29 (25%) in RPBE. In rev-vdW-DF2, all of them were too strong. RPBE's error is mostly that of NH₃ and two alkanes, which it binds too weakly or not at all. In rev-vdW-DF2, 7 differences between them of over 0.2 eV (0.61 on average) were 25% off, and 100% had the right sign. So rev-vdW-DF2 missed our pass mark (0.2 eV and 25%, with differences under 50% off and 85% right in sign). Trends between faces are barely tested. No measured case had a halogen, a precursor or a large ligand, or was on Mo or a compound. In all 26 whole reactions that were checked against tabulated enthalpies (of metal halides, carbonyls and RuO₄), all four methods put the way from the gaseous precursor to the film too far uphill, by a mean 1.6 to 1.9 eV a molecule (47% to 57% of the mean size). Their spread doesn't show this error, and how it's shared among the steps is unknown."], "members": [{"member": "Pt(111)", "note": "Pt(cyclo[CCHCHCHCH])* has a ring that lies on the slab, and holds its Pt by only one carbon, so it's well on the way to splitting.", "rev-vdW-DF2": 0.18, "r²SCAN+rVV10": -0.05, "optB88-vdW": 0.34, "RPBE": 1.04}, {"member": "PtSi(011)", "rev-vdW-DF2": -0.23, "r²SCAN+rVV10": -0.39, "optB88-vdW": -0.26, "RPBE": -0.18}], "agreement": {"margin": 0.05, "all methods but RPBE": {"on_each_member's_sign": {"agree": 1, "disagree": 0, "too_close_to_tell": 1}, "on_each_pair's_order": {"agree": 1, "disagree": 0}}, "all methods": {"on_each_member's_sign": {"agree": 1, "disagree": 0, "too_close_to_tell": 1}, "on_each_pair's_order": {"agree": 1, "disagree": 0}}, "r²SCAN+rVV10 against rev-vdW-DF2": {"on_each_member's_sign": {"agree": 1, "disagree": 0, "too_close_to_tell": 1}, "on_each_pair's_order": {"agree": 1, "disagree": 0}, "mean_difference": -0.195, "mean_absolute_difference_as_percent_of_the_mean_size": 95.1, "mean_absolute_difference_in_changes_between_members_as_percent_of_their_mean_size": 17.1}, "optB88-vdW against rev-vdW-DF2": {"on_each_member's_sign": {"agree": 2, "disagree": 0}, "on_each_pair's_order": {"agree": 1, "disagree": 0}, "mean_difference": 0.065, "mean_absolute_difference_as_percent_of_the_mean_size": 46.3, "mean_absolute_difference_in_changes_between_members_as_percent_of_their_mean_size": 46.3}, "RPBE against rev-vdW-DF2": {"on_each_member's_sign": {"agree": 2, "disagree": 0}, "on_each_pair's_order": {"agree": 1, "disagree": 0}, "mean_difference": 0.455, "mean_absolute_difference_as_percent_of_the_mean_size": 222.0, "mean_absolute_difference_in_changes_between_members_as_percent_of_their_mean_size": 197.6}}}, {"quantity": "the barrier, as the rise from the reactants to the highest of them, the top and the products, in eV", "methods_and_checks": ["Plane-wave PAW DFT. rev-vdW-DF2 made the structures and vibrations, from starts that learned potentials proposed, and r²SCAN+rVV10, optB88-vdW and RPBE are single points on those structures. optB88-vdW is close kin to rev-vdW-DF2, so their agreement shows little, and RPBE has no dispersion, so it binds large fragments too weakly. A star marks what is adsorbed. Each fragment is alone in its cell on a clean face, where a film that grows is crowded and rough. Energies are electronic, with no zero-point energy unless they say so. Against 15 barriers of small molecules on Ru, Rh, Ir and NiAl, derived from measurements (three are those of functionals that match molecular beams, one of them RPBE), the mean absolute error was 0.41 eV (46% of the mean size) in rev-vdW-DF2, 0.50 (55%) in r²SCAN+rVV10, 0.35 (39%) in optB88-vdW and 0.16 (18%) in RPBE. On average rev-vdW-DF2 put the 7 from the gas 0.56 eV (77%) too low, the 5 splittings on the surface 0.29 eV (31%) too low and the 3 recombinations 0.28 eV (22%) too high. In rev-vdW-DF2, 29 differences between them of over 0.2 eV (0.87 on average) were 58% off, and 86% had the right sign. So rev-vdW-DF2 missed our pass mark (0.2 eV and 25%, with differences under 50% off and 85% right in sign). RPBE met it. Trends between faces are barely tested. No measured case had a halogen, a precursor or a large ligand, or was on Mo or a silicide. In all 26 whole reactions that were checked against tabulated enthalpies (of metal halides, carbonyls and RuO₄), all four methods put the way from the gaseous precursor to the film too far uphill, by a mean 1.6 to 1.9 eV a molecule (47% to 57% of the mean size). Their spread doesn't show this error, and how it's shared among the steps is unknown."], "members": [{"member": "Pt(111)", "note": "Pt(cyclo[CCHCHCHCH])* has a ring that lies on the slab, and holds its Pt by only one carbon, so it's well on the way to splitting. ", "rev-vdW-DF2": 0.63, "r²SCAN+rVV10": 0.48, "optB88-vdW": 0.77, "RPBE": 1.44}, {"member": "PtSi(011)", "rev-vdW-DF2": 0.84, "r²SCAN+rVV10": 0.82, "optB88-vdW": 0.87, "RPBE": 0.82}], "agreement": {"margin": 0.05, "all methods but RPBE": {"on_each_member's_sign": {"agree": 2, "disagree": 0}, "on_each_pair's_order": {"agree": 1, "disagree": 0}}, "all methods": {"on_each_member's_sign": {"agree": 2, "disagree": 0}, "on_each_pair's_order": {"agree": 0, "disagree": 1}}, "r²SCAN+rVV10 against rev-vdW-DF2": {"on_each_member's_sign": {"agree": 2, "disagree": 0}, "on_each_pair's_order": {"agree": 1, "disagree": 0}, "mean_difference": -0.085, "mean_absolute_difference_as_percent_of_the_mean_size": 11.6, "mean_absolute_difference_in_changes_between_members_as_percent_of_their_mean_size": 61.9}, "optB88-vdW against rev-vdW-DF2": {"on_each_member's_sign": {"agree": 2, "disagree": 0}, "on_each_pair's_order": {"agree": 1, "disagree": 0}, "mean_difference": 0.085, "mean_absolute_difference_as_percent_of_the_mean_size": 11.6, "mean_absolute_difference_in_changes_between_members_as_percent_of_their_mean_size": 52.4}, "RPBE against rev-vdW-DF2": {"on_each_member's_sign": {"agree": 2, "disagree": 0}, "on_each_pair's_order": {"agree": 0, "disagree": 1}, "mean_difference": 0.395, "mean_absolute_difference_as_percent_of_the_mean_size": 56.5, "mean_absolute_difference_in_changes_between_members_as_percent_of_their_mean_size": 395.2}}}]}